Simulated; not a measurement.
{"material": "amorphous SiO₂/largely crystalline HfO₂ with an oxide layer of 75% Sn and 25% Nd", "family": "dipole layers between amorphous silica and largely crystalline hafnia", "design": {"dopant": "Sn", "codopant": "Nd", "share": 25}, "added_cations_1e14_per_cm2": {"Nd": 1.81, "Sn": 5.44}, "method": "Learned potentials made this structure. NEP89 quenched the two films, and PET-MAD relaxed them, and then, with every mass set to 25 u, melted the middle of the stack at 5000 K, held it at 3200 K for 4.5 ps, cooled it to 1400 K in 9 ps and then to 100 K, and relaxed it. r²SCAN in our DFT code at 500 eV (PAW, Γ point, dipole correction) then relaxed it for up to 12 steps, towards 0.12 eV/Å. Atoms tagged 0 stayed where the potentials put them, and those tagged 2 moved as one body. The undoped stacks' and crystalline oxides' values were calculated beforehand in our DFT code, with the same PAW files. A threshold shift is the vacuum step of a blank, which is the same stack with a layer of HfO₂, less this stack's. The learned potential is poor for open 4f shells, so it melted La in place of Nd, and only the DFT relaxation tells the two apart. There Nd is trivalent, with its 4f electrons held in the core, so their levels are left out of the gap.", "check_against_measurements": "This method missed its check: for six elements, differences between mean shifts were 0.32 V off, where 0.25 was allowed and predicting no change gives 0.44. That supports a large change's direction, and not its size. The other quantities are unchecked. No measured shift was compared for Nd. No measured shift was compared for Sn.", "limits": "There is no silicon channel, gate metal or fixed charge, and the layer was put at the interface by hand. The potentials have no explicit long-range electrostatics. PET-MAD's energies favour large dipoles more than r²SCAN's do, so it probably exaggerates differences between layers. The slab's free faces can set its gap. The melt's height is fixed by an assumed volume for each oxide, which the added thickness mostly repeats.", "note": "This is one small glass. Its step scatters from glass to glass by 0.6 to 1.2 V, depending on the layer, so only the mean of many is a prediction. A state's shares are as our DFT code divides it among the atoms, and another division would give other shares.", "caution": "Some of these results are doubtful; see the notes after them.", "zero_of_the_shifts": "The blank only adds HfO₂ to HfO₂, which should shift nothing, yet its vacuum step lies 0.26 ± 0.05 V from that of the stack with no layer, for an unknown cause. So the zero of these shifts is unsure by about that much, and those from the blank were mostly more negative than the measured ones. This layer's mean shift is negative from the blank and positive from the stack with no layer, so the calculation doesn't show which way it moves a threshold.", "threshold_shift_of_all_cells_V": {"mean": -0.174, "standard_error": 0.07, "cells": 122, "mean_from_the_stack_with_no_layer": 0.072}, "r2SCAN": {"vacuum_step_hafnia_less_silica_eV": -1.305, "slab_gap_eV": 3.424, "highest_filled_state_shares": {"Si": 0.03, "O": 0.95, "Hf": 0.0, "Nd": 0.02, "Sn": 0.0}, "lowest_empty_state_shares": {"Si": 0.04, "O": 0.59, "Hf": 0.04, "Nd": 0.03, "Sn": 0.3}, "threshold_shift_V": 0.064, "largest_force_left_eV_per_angstrom": 0.085, "dopants": {"Nd": {"effective_coordination_number": 5.54, "oxygen_bond_angstrom": 2.419, "share_of_its_oxygens_on_Si": 0.5, "share_of_its_oxygens_on_Hf": 0.42}, "Sn": {"effective_coordination_number": 5.32, "oxygen_bond_angstrom": 2.062, "share_of_its_oxygens_on_Si": 0.42, "share_of_its_oxygens_on_Hf": 0.46}}, "Si_O_Si_bridges": 39, "oxygens_on_one_Si": 18, "O_O_bonds": 0}, "structure_from_the_learned_potentials": {"cell_angstrom": [10.5, 10.5, 29.0], "elements": "Si Si O O O O Si Si O Si Si Si O O Si O O O O O Si Si Si O Si Si O O Si Si O Si O O O O O Si Si O O O O O O O O O O O Si O Si O O O Si O O O Si O O O O O O O O Si Si O O O O O Hf Hf Hf O O O Hf O O O O O Hf O Hf O Hf O O O O Hf O O Hf O Hf Hf Hf O O Hf Hf O Hf O O O O O Hf O O O O O Hf Hf Hf O Hf O Hf O O O O O O Hf O O O O O Hf O Hf O Nd O Sn O O Sn O O O Nd O O Sn Sn O O O Sn Sn O O O", "tags": "11101110100010000010101010011111000100001110011001001010010111100110010111211111121212222121212112221222111211222212111221212112221111222222112111111111111111111111111", "positions_angstrom": [[3.227, 0.846, 16.397], [8.182, 1.018, 9.126], [1.873, 5.619, 9.403], [2.651, 1.291, 7.075], [5.826, 9.292, 12.188], [1.042, 1.255, 12.163], [5.615, 8.075, 11.115], [8.625, 1.405, 5.966], [8.336, 2.759, 16.3], [2.862, 2.906, 7.006], [1.826, 6.92, 8.359], [10.411, 3.842, 5.916], [5.591, 6.635, 11.837], [6.499, 3.457, 7.239], [7.624, 4.631, 7.283], [4.256, 3.054, 6.084], [7.015, 5.874, 6.46], [8.949, 10.359, 5.543], [6.97, 8.142, 10.134], [7.37, 8.236, 5.418], [0.878, 10.382, 13.032], [3.783, 0.12, 7.113], [2.782, 4.317, 9.837], [3.461, 9.398, 6.082], [2.454, 1.546, 11.438], [7.291, 8.768, 8.624], [8.755, 1.414, 7.609], [1.294, 7.22, 13.753], [9.566, 4.903, 12.649], [7.863, 3.991, 10.194], [8.378, 4.616, 13.748], [5.268, 5.051, 11.651], [2.096, 7.242, 5.213], [6.136, 8.044, 7.734], [7.091, 1.838, 5.48], [6.248, 4.252, 18.297], [9.135, 4.276, 6.829], [0.604, 6.722, 5.7], [6.324, 7.329, 6.27], [3.176, 3.6, 8.464], [6.169, 1.046, 13.423], [2.277, 3.0, 10.711], [7.676, 2.452, 9.719], [7.843, 4.937, 8.847], [9.776, 2.42, 5.334], [3.761, 1.553, 12.461], [1.78, 8.302, 9.272], [1.421, 3.504, 6.499], [3.222, 7.095, 7.536], [9.136, 4.176, 11.22], [3.409, 7.758, 6.057], [8.639, 8.682, 7.665], [10.382, 7.675, 13.129], [4.869, 7.239, 5.549], [4.915, 5.943, 16.228], [10.0, 7.893, 5.435], [8.78, 8.806, 6.016], [4.129, 8.33, 10.497], [7.026, 10.352, 8.872], [4.041, 4.938, 10.608], [4.185, 4.506, 16.202], [6.555, 4.33, 11.041], [0.461, 4.47, 13.395], [5.224, 0.85, 6.888], [3.758, 9.966, 8.574], [2.623, 0.098, 10.65], [4.916, 4.333, 13.041], [0.204, 5.249, 5.079], [0.657, 6.54, 7.317], [3.011, 9.276, 9.787], [5.748, 2.313, 6.367], [8.951, 0.374, 10.405], [10.23, 5.857, 15.898], [6.191, 2.542, 20.215], [7.89, 2.52, 23.915], [1.04, 0.753, 18.426], [7.456, 5.956, 18.55], [4.851, 4.273, 19.756], [4.693, 7.943, 19.77], [1.916, 1.817, 16.356], [8.759, 4.409, 18.185], [2.641, 6.025, 23.909], [9.893, 7.768, 19.893], [10.332, 2.523, 23.858], [4.695, 8.649, 14.742], [7.892, 6.019, 23.91], [2.634, 9.524, 23.912], [10.286, 7.776, 21.901], [9.037, 7.772, 23.488], [3.577, 9.742, 19.684], [6.45, 9.52, 22.388], [0.927, 2.542, 20.223], [9.038, 0.769, 23.49], [0.946, 5.902, 20.276], [7.563, 4.267, 22.098], [8.848, 0.913, 18.168], [8.825, 9.576, 19.92], [3.784, 0.771, 23.488], [5.036, 0.77, 21.903], [7.565, 0.768, 22.102], [2.173, 2.535, 18.472], [5.037, 7.769, 21.901], [3.784, 7.773, 23.485], [3.787, 4.272, 23.49], [10.042, 0.782, 19.832], [6.118, 9.499, 20.193], [2.957, 4.311, 15.113], [1.201, 6.025, 22.382], [4.208, 7.777, 16.397], [6.143, 6.143, 20.154], [6.45, 6.019, 22.387], [7.564, 7.772, 22.1], [5.036, 4.271, 21.905], [10.288, 0.771, 21.902], [0.84, 9.43, 20.206], [10.333, 6.024, 23.855], [2.13, 5.969, 18.469], [5.265, 3.383, 15.731], [0.226, 9.202, 16.753], [2.314, 7.776, 22.094], [2.316, 0.775, 22.096], [3.835, 1.354, 17.835], [6.45, 2.517, 22.388], [7.574, 2.564, 18.44], [1.198, 9.525, 22.383], [8.894, 2.581, 19.995], [4.842, 0.839, 19.698], [10.328, 9.525, 23.857], [1.201, 2.524, 22.385], [2.639, 2.524, 23.914], [2.386, 6.603, 16.372], [0.718, 7.476, 18.422], [8.854, 5.992, 20.093], [5.766, 8.084, 17.986], [5.075, 9.52, 23.855], [9.038, 4.269, 23.485], [5.081, 2.52, 23.862], [5.083, 6.024, 23.861], [7.886, 9.521, 23.921], [2.315, 4.274, 22.098], [3.641, 5.924, 19.847], [10.096, 4.293, 19.8], [10.287, 4.27, 21.9], [1.74, 9.255, 18.271], [1.003, 4.216, 18.247], [8.165, 10.311, 12.429], [4.137, 1.027, 15.065], [4.409, 10.16, 13.508], [10.078, 0.332, 13.933], [6.33, 0.814, 18.287], [1.455, 5.578, 14.829], [8.011, 9.504, 16.411], [8.525, 7.738, 18.287], [3.621, 2.62, 19.926], [10.053, 0.89, 16.167], [3.235, 7.769, 18.305], [0.14, 9.069, 12.261], [7.404, 9.582, 18.347], [5.013, 2.593, 13.925], [9.231, 8.113, 14.213], [9.701, 6.499, 12.23], [2.33, 9.942, 13.581], [9.21, 7.871, 16.223], [8.598, 4.621, 15.728], [3.547, 4.251, 17.759], [2.999, 9.747, 16.655], [7.734, 6.274, 16.424]]}, "structure_after_r2SCAN": {"cell_angstrom": [10.5, 10.5, 29.0], "elements": "Si Si O O O O Si Si O Si Si Si O O Si O O O O O Si Si Si O Si Si O O Si Si O Si O O O O O Si Si O O O O O O O O O O O Si O Si O O O Si O O O Si O O O O O O O O Si Si O O O O O Hf Hf Hf O O O Hf O O O O O Hf O Hf O Hf O O O O Hf O O Hf O Hf Hf Hf O O Hf Hf O Hf O O O O O Hf O O O O O Hf Hf Hf O Hf O Hf O O O O O O Hf O O O O O Hf O Hf O Nd O Sn O O Sn O O O Nd O O Sn Sn O O O Sn Sn O O O", "tags": "11101110100010000010101010011111000100001110011001001010010111100110010111211111121212222121212112221222111211222212111221212112221111222222112111111111111111111111111", "positions_angstrom": [[2.838, 1.022, 16.087], [8.15, 1.035, 9.12], [1.838, 5.637, 9.391], [2.651, 1.291, 7.075], [5.725, 9.383, 12.099], [0.931, 1.366, 12.037], [5.55, 8.122, 11.077], [8.625, 1.405, 5.966], [8.007, 2.946, 15.969], [2.862, 2.906, 7.006], [1.826, 6.92, 8.359], [10.411, 3.842, 5.916], [5.561, 6.687, 11.804], [6.499, 3.457, 7.239], [7.624, 4.631, 7.283], [4.256, 3.054, 6.084], [7.015, 5.874, 6.46], [8.949, 10.359, 5.543], [6.93, 8.168, 10.132], [7.37, 8.236, 5.418], [0.706, 10.462, 12.831], [3.783, 0.12, 7.113], [2.754, 4.353, 9.809], [3.461, 9.398, 6.082], [2.351, 1.601, 11.324], [7.291, 8.768, 8.624], [8.755, 1.414, 7.609], [1.028, 7.35, 13.523], [9.365, 4.986, 12.488], [7.769, 3.962, 10.146], [8.115, 4.794, 13.527], [5.225, 5.115, 11.607], [2.096, 7.242, 5.213], [6.136, 8.044, 7.734], [7.091, 1.838, 5.48], [5.847, 4.488, 18.0], [9.135, 4.276, 6.829], [0.604, 6.722, 5.7], [6.324, 7.329, 6.27], [3.176, 3.6, 8.464], [6.067, 1.116, 13.376], [2.189, 3.077, 10.665], [7.539, 2.444, 9.653], [7.843, 4.937, 8.847], [9.776, 2.42, 5.334], [3.703, 1.606, 12.286], [1.73, 8.32, 9.229], [1.421, 3.504, 6.499], [3.222, 7.095, 7.536], [9.053, 4.128, 11.131], [3.409, 7.758, 6.057], [8.639, 8.682, 7.665], [10.149, 7.79, 12.832], [4.869, 7.239, 5.549], [4.579, 6.106, 16.052], [10.0, 7.893, 5.435], [8.78, 8.806, 6.016], [4.041, 8.35, 10.497], [7.026, 10.352, 8.872], [3.999, 5.001, 10.57], [3.877, 4.656, 15.977], [6.471, 4.337, 10.993], [0.206, 4.542, 13.303], [5.224, 0.85, 6.888], [3.758, 9.966, 8.574], [2.496, 0.142, 10.552], [4.846, 4.416, 12.999], [0.204, 5.249, 5.079], [0.657, 6.54, 7.317], [2.943, 9.298, 9.753], [5.748, 2.313, 6.367], [8.916, 0.447, 10.409], [9.892, 6.111, 15.622], [5.732, 2.751, 19.851], [7.407, 2.76, 23.559], [0.578, 0.99, 18.057], [6.977, 6.24, 18.167], [4.402, 4.477, 19.418], [4.277, 8.17, 19.452], [1.521, 1.975, 15.977], [8.335, 4.698, 17.752], [2.157, 6.265, 23.552], [9.44, 8.005, 19.534], [9.848, 2.763, 23.501], [4.471, 8.768, 14.523], [7.409, 6.259, 23.554], [2.15, 9.764, 23.556], [9.802, 8.016, 21.545], [8.553, 8.012, 23.131], [3.13, 9.976, 19.349], [5.966, 9.76, 22.031], [0.456, 2.775, 19.866], [8.554, 1.009, 23.133], [0.471, 6.125, 19.927], [7.08, 4.507, 21.742], [8.394, 1.089, 17.807], [8.364, 9.808, 19.573], [3.3, 1.011, 23.132], [4.552, 1.01, 21.547], [7.082, 1.008, 21.745], [1.741, 2.752, 18.157], [4.553, 8.009, 21.544], [3.3, 8.013, 23.128], [3.303, 4.512, 23.133], [9.584, 1.012, 19.473], [5.664, 9.746, 19.844], [2.688, 4.486, 14.863], [0.717, 6.265, 22.025], [3.848, 7.938, 16.138], [5.686, 6.411, 19.794], [5.967, 6.259, 22.03], [7.081, 8.011, 21.743], [4.552, 4.51, 21.548], [9.804, 1.011, 21.546], [0.375, 9.683, 19.852], [9.849, 6.264, 23.498], [1.709, 6.193, 18.172], [4.978, 3.509, 15.62], [-0.191, 9.429, 16.432], [1.83, 8.015, 21.737], [1.832, 1.014, 21.74], [3.388, 1.563, 17.533], [5.966, 2.757, 22.032], [7.12, 2.778, 18.027], [0.714, 9.764, 22.026], [8.432, 2.834, 19.566], [4.407, 1.056, 19.356], [9.845, 9.764, 23.501], [0.717, 2.763, 22.028], [2.155, 2.764, 23.557], [2.033, 6.788, 16.117], [0.316, 7.71, 18.107], [8.38, 6.228, 19.702], [5.39, 8.28, 17.664], [4.591, 9.76, 23.499], [8.554, 4.508, 23.129], [4.597, 2.76, 23.505], [4.599, 6.264, 23.504], [7.402, 9.76, 23.564], [1.831, 4.513, 21.742], [3.189, 6.125, 19.547], [9.632, 4.539, 19.421], [9.803, 4.509, 21.543], [1.332, 9.476, 17.953], [0.579, 4.437, 17.892], [7.984, 10.355, 12.375], [3.879, 1.166, 14.855], [4.231, 10.276, 13.316], [9.899, 0.403, 13.737], [5.889, 1.028, 17.908], [1.16, 5.73, 14.622], [7.618, 9.729, 15.994], [8.112, 7.995, 17.914], [3.156, 2.83, 19.621], [9.72, 1.116, 15.885], [2.825, 7.987, 18.019], [-0.019, 9.182, 12.007], [7.007, 9.832, 17.941], [4.913, 2.662, 13.824], [8.912, 8.285, 13.818], [9.535, 6.551, 11.978], [2.159, 10.005, 13.372], [8.824, 8.1, 15.85], [8.291, 4.851, 15.504], [3.156, 4.423, 17.498], [2.61, 9.929, 16.348], [7.352, 6.531, 16.032]]}, "notes_on_the_results": {"known_limit": "Where our DFT code holds a lanthanide's 4f shell in the core, it uses pslibrary's PAW files with an added f projector. That projector was set by agreement with VASP, so a repeat in VASP isn't wholly independent. "}, "run_times": ["melt and quench of 2 cells with the learned potential PET-MAD, 64 runs (167 atoms): 2,183 to 5,127 s each on 4 vCPUs (AMD EPYC, Intel Xeon).", "r²SCAN relaxation in our DFT code, 128 runs (167 atoms): 126 to 1,354 s each on 16 vCPUs (AMD EPYC, Intel Xeon).", "HSE06 single point in our DFT code, 3 runs (167 atoms): 932 to 1,155 s each on 16 vCPUs (Intel Xeon)."]}